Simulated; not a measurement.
{"formula": "Na2CdZn2O4", "space_group": "C2/m", "property": "electric field gradients and quadrupole couplings", "method": {"name": "r²SCAN", "program": "dft", "known_error": "In our tests on 74 crystals, 83 quadrupole couplings of various elements lay typically 10% from the measured ones, and within 25% four times in five, though small ones can be far off."}, "notes": ["The gradients are for atoms at rest. Vzz is the tensor's principal value of largest size. A coupling is the size of eQVzz/h, for the isotope's tabulated quadrupole moment Q (Stone, IAEA, INDC(NDS)-0833, 2021). A site's number counts its element's sites in the structure's order.", "The remaining notes are on the crystal's structure and ground state.", "The gap of an oxide of Zn, Cd, In or tetravalent Sn in r²SCAN is often half the real one."], "values": {"sites": {"Na": {"Vzz_1e21_V_per_m2": 1.54, "asymmetry": 0.02, "Vzz_axis": "towards a neighbouring O", "isotope": "23Na", "quadrupole_coupling_size_MHz": 3.86, "highest_NQR_line_MHz": 1.93}, "Cd": {"Vzz_1e21_V_per_m2": 12.1, "asymmetry": 0.02}, "Zn": {"Vzz_1e21_V_per_m2": -9.11, "asymmetry": 0.28, "isotope": "67Zn", "quadrupole_coupling_size_MHz": 26.9, "highest_NQR_line_MHz": 7.94}, "O1": {"Vzz_1e21_V_per_m2": 3.55, "asymmetry": 0.59, "isotope": "17O", "quadrupole_coupling_size_MHz": 2.2, "highest_NQR_line_MHz": 0.622}, "O2": {"Vzz_1e21_V_per_m2": 3.55, "asymmetry": 0.02, "isotope": "17O", "quadrupole_coupling_size_MHz": 2.2, "highest_NQR_line_MHz": 0.659}}}, "structure": {"cell": {"a": 10.965, "b": 3.289, "c": 8.233, "beta": 125.98}, "sites": [["Na", "4i", 0.1865, 0, 0.8024], ["Cd", "2a", 0, 0, 0], ["Zn", "4i", 0.3673, 0, 0.6334], ["O", "4i", 0.2369, 0, 0.3401], ["O", "4i", 0.432, 0, 0.129]], "relaxed_in": "r²SCAN", "starting_structure": "a calculated one from the Alexandria database"}, "ground_state": {"method": "r²SCAN", "program": "dft", "energy_above_hull_meV_per_atom": 24, "magnetic_order": "none"}, "run_times": {"this_property": ["r²SCAN single point with electric field gradients (9 atoms, 300 k-points): 17 s on 4 vCPUs (Intel Xeon)."]}}